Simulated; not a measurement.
{"formula": "Sr2CuNpO6", "space_group": "C2/m", "property": "relaxed structure and formation energy", "method": {"name": "r²SCAN+U (U = 3 eV on Cu)", "program": "dft", "known_error": "On oxides, oxysalts and halides of mono- and divalent Cu in our tests, each left out of the fit of its elements' energies, it missed measured formation enthalpies by 0.02 eV per atom on average."}, "notes": ["A learned potential took the relaxation's first steps, and DFT finished it. No distortion of lower symmetry was looked for, except any that an order of spins or orbitals brings, so the crystal may be unstable against one.", "The values with spin–orbit coupling rest on a further run, with no atom moved and the spins started along c. All the others leave it out. With Pa to Cm we haven't tested the coupling's effect on the formation energy against measurement, and it can differ much between functionals and between programs.", "The hull is built from a list of measured and predicted phases of these elements, in the same method. Most of those were relaxed by a learned potential and then loosely by DFT, which in a few left the potential's cell as it was.", "The energies of the metals with a U, and of O₂, F₂ and Cl₂, each have a shift that is fitted to measured formation enthalpies.", "A label such as O1 counts that element's sites, in the structure's order.", "Our list of phases has no other structure of this formula, so none was compared.", "A partly filled 5f shell has several states in r²SCAN, and a calculation can end in one that is up to 0.1 eV per atom above the lowest, with another gap and another ranking of the magnetic orders.", "The moments on neptunium are the spins alone, without the orbital moment, which opposes the spin and is usually as large or larger. The real moments on neptunium, and their order, may be quite different, or they may vanish.", "Neptunium has no stable isotope, so this crystal is radioactive.", "Its gap is called direct or indirect in the zone of the magnetic cell, which is twice as large as the crystal's primitive cell and folds its bands. r²SCAN puts the filled 5f levels of neptunium too high and the empty ones too low, so the real gap may be much wider than r²SCAN's, as it was by 1.5 to 2 eV in our tests of three dioxides.", "With spin–orbit coupling a gap in r²SCAN+U is usually too narrow, so it needn't be nearer the real one than the gap without.", "r²SCAN+U can choose the wrong magnetic order, or give one to a crystal that really has none."], "caution": "Some of these results are doubtful; see the notes after them.", "structure": {"cell": {"a": 10.209, "b": 5.606, "c": 5.691, "beta": 122.01}, "sites": [["Sr", "4i", 0.2552, 0, 0.777], ["Cu", "2a", 0, 0, 0], ["Np", "2d", 0, 0.5, 0.5], ["O", "4i", 0.2765, 0, 0.3617], ["O", "8j", 0.0458, 0.2434, 0.803]], "relaxed_in": "r²SCAN+U (U = 3 eV on Cu)", "before_relaxation": {"source": "a calculated one from the Alexandria database", "space_group": "C2/m", "cell": {"a": 10.49, "b": 5.623, "c": 5.69, "beta": 121.24}, "sites": [["Sr", "4i", 0.2544, 0, 0.7802], ["Cu", "2a", 0, 0, 0], ["Np", "2d", 0, 0.5, 0.5], ["O", "4i", 0.2836, 0, 0.3748], ["O", "8j", 0.0504, 0.2432, 0.8075]]}}, "values": {"formation_energy_eV_per_atom": -2.835, "energy_above_hull_meV_per_atom": 29, "band_gap_eV": 1.58, "gap_is_direct": false, "least_direct_gap_eV": 1.69, "density_g_per_cm3": 6.88, "volume_Å3_per_atom": 13.81, "magnetic_order": "antiferromagnetic", "kind_of_order_is_decided_in_this_method": true, "net_moment_μB_per_formula_unit": 0.0, "formation_energy_with_spin_orbit_eV_per_atom": -2.864, "band_gap_with_spin_orbit_eV": 1.45, "dimensions_of_bonding": 3, "is_polar": false, "nearest_neighbours_Å": {"Cu–O": 1.97, "Np–O": 1.98, "Sr–O": 2.49}, "neighbours": {"Sr": "7 O at 2.49 to 2.88 Å [3 more O at 3.22 to 3.23 Å]", "Cu": "6 O (4 at 1.97 and 2 at 2.46 Å) [CuO₆ octahedron, uneven bonds]", "Np": "6 O (2 at 1.98 and 4 at 2.10 Å) [NpO₆ octahedron, angles 87 to 93°]", "O1": "1 Np at 1.98 Å, 1 Cu at 2.46 Å and 3 Sr (1 at 2.49 and 2 at 2.88 Å)", "O2": "1 Cu at 1.97 Å, 1 Np at 2.10 Å and 2 Sr at 2.60 and 2.61 Å"}, "shortest_distances_of_other_pairs_Å": {"Sr–Cu": 3.45, "Sr–Np": 3.5, "Sr–Sr": 3.82, "Cu–Np": 3.99}, "lowest_mixture_of_other_formulas": [{"formula": "Sr2NpO5", "space_group": "P2_1/c", "share_of_atoms": 0.8, "formation_energy_eV_per_atom": -3.377, "structure_is_by_analogy": true}, {"formula": "CuO", "space_group": "C2/c", "share_of_atoms": 0.2, "formation_energy_eV_per_atom": -0.813, "structure_is_from": "the Materials Project"}], "energy_above_that_mixture_meV_per_atom": 29}, "notes_on_the_results": {"notes": ["Through its 7 O, Sr shares edges with 4 Sr, 3 Cu and 3 Np, and corners with 2 Sr, 1 Cu and 1 Np. Through its 6 O, Cu shares edges with 6 Sr, and corners with 2 Sr and 6 Np. Through its 6 O, Np shares edges with 6 Sr, and corners with 2 Sr and 6 Cu.", "The formation energy is relative to fcc Sr (ferromagnetic in r²SCAN, unlike the real metal; the moments lower that metal by about 8 meV per Sr atom), Cu's fitted energy, α-Np and O₂'s fitted energy.", "Occupations of the d shells' natural orbitals, out of 1 for each spin, with U = 3 eV on Cu: Cu, majority 1.00 × 2, 0.99, 0.98 × 2 and minority 1.00 × 2, 0.99, 0.98, 0.36.", "The electrons with a U may settle in several states, and this is the lowest that a search found in this cell."]}, "run_times": {"relaxation_and_ground_state": ["The learned potential PET-OMat, first guess at the structure, which DFT may not use (10 atoms): 14 s on 4 vCPUs (AMD EPYC).", "r²SCAN+U single point, 16 runs: from 12 s (10 atoms, 48 k-points, light settings) to 56 s (10 atoms, 4×4×4 k-mesh, spin-polarised) on 4 vCPUs (Intel Xeon), summing to 7.7 min.", "r²SCAN+U single point, 11 runs (spin-polarised): from 10 s (20 atoms, 24 k-points, light settings) to 52 s (20 atoms, 150 k-points) on 16 vCPUs (Intel Xeon), summing to 4.0 min.", "r²SCAN+U search for the lowest filling of the orbitals, 2 runs (spin-polarised, light settings): 15 s (20 atoms, 8 k-points) and 31 s (10 atoms, 16 k-points) on 4 vCPUs (Intel Xeon).", "r²SCAN+U relaxation (10 atoms, 4×4×4 k-mesh, spin-polarised, 9 steps): 59 s on 16 vCPUs (Intel Xeon).", "r²SCAN+U single point with band energies, 3 runs (20 atoms, spin-polarised): from 20 s (24 k-points, bands at 13 k-points) to 82 s (150 k-points, bands at 15 k-points) on 16 vCPUs (Intel Xeon), summing to 2.8 min.", "r²SCAN+U+SOC single point with band energies, 2 runs (20 atoms, 24 k-points): 1.8 min (bands at 13 k-points) and 12 min (with a search for the band edges over many further k-points) on 16 vCPUs (Intel Xeon).", "Together these used 6.5 vCPU-hours."]}}